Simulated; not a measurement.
{"formula": "Na2(BF4)F", "space_group": "I4_1/amd", "property": "relaxed structure and formation energy", "method": {"name": "r²SCAN", "program": "dft", "known_error": "On oxides and halides in our tests, it missed measured formation enthalpies by 0.07 eV per atom and volumes by 1% on average. Its competing phases and elements may have used any of our builds. Put on one zero, their energies agreed within 0.13 meV per atom in nine of ten, but about one magnetic run in fifty ended in another state."}, "notes": ["A learned potential took the relaxation's first steps, and DFT finished it. No distortion of lower symmetry was looked for, except any that an order of spins or orbitals brings, so the crystal may be unstable against one.", "The hull is built from a list of measured and predicted phases of these elements, in the same method. Most of those were relaxed by a learned potential and then loosely by DFT, which in a few left the potential's cell as it was.", "A label such as F1 counts that element's sites, in the structure's order.", "The formation energy is relative to bcc Na, α-rhombohedral B and F₂ molecules.", "Our list of phases has no other structure of this formula, so none was compared.", "The gap of a halide in r²SCAN is typically 25 to 35% too narrow, by our tests."], "structure": {"origin_choice": 2, "cell": {"a": 5.742, "c": 12.854}, "sites": [["Na", "8c", 0, 0, 0], ["B", "4b", 0, 0.25, 0.375], ["F", "4a", 0, 0.75, 0.125], ["F", "16h", 0, 0.0494, 0.3125]], "relaxed_in": "r²SCAN", "before_relaxation": {"source": "a calculated one, made by putting other elements into a structure from the Materials Project or the Crystallography Open Database and relaxing it with the learned potential PET-OMat", "space_group": "I4_1/amd", "origin_choice": 2, "cell": {"a": 5.821, "c": 13.283}, "sites": [["Na", "8c", 0, 0, 0], ["B", "4b", 0, 0.25, 0.375], ["F", "4a", 0, 0.75, 0.125], ["F", "16h", 0, 0.0498, 0.314]]}}, "values": {"formation_energy_eV_per_atom": -3.079, "energy_above_hull_meV_per_atom": 43, "cohesive_energy_eV_per_atom": 4.67, "band_gap_eV": 7.29, "gap_is_direct": true, "least_direct_gap_eV": 7.29, "density_g_per_cm3": 2.38, "volume_Å3_per_atom": 13.24, "magnetic_order": "none", "dimensions_of_bonding": 3, "is_polar": false, "nearest_neighbours_Å": {"B–F": 1.4, "Na–F": 2.15}, "neighbours": {"Na": "6 F (2 at 2.15 and 4 at 2.38 Å) [NaF₆ octahedron, uneven bonds, angles 81 to 99°]", "B": "4 F at 1.40 Å", "F1": "4 Na at 2.15 Å", "F2": "1 B at 1.40 Å and 2 Na at 2.38 Å"}, "shortest_distances_of_other_pairs_Å": {"Na–Na": 2.87}, "lowest_mixture_of_other_formulas": [{"formula": "NaBF4", "space_group": "Cmcm", "share_of_atoms": 0.75, "formation_energy_eV_per_atom": -3.178, "structure_is_from": "the Materials Project"}, {"formula": "NaF", "space_group": "Fm-3m", "share_of_atoms": 0.25, "formation_energy_eV_per_atom": -2.951, "structure_is_from": "the Materials Project"}], "energy_above_that_mixture_meV_per_atom": 43}, "notes_on_the_results": {"notes": ["Through its 6 F, Na shares faces with 2 Na, and corners with 4 Na (Na–F–Na 124°) and 4 B. Through its 4 F, B shares corners with 8 Na.", "No moments survive from a start with parallel spins.", "The band gap is direct, at Γ."]}, "run_times": {"relaxation_and_ground_state": ["r²SCAN single point, 2 runs (16 atoms): 12 s (75 k-points, spin-polarised) and 12 s (200 k-points) on 4 vCPUs (Intel Xeon).", "r²SCAN relaxation (16 atoms, 75 k-points, 6 steps): 12 s on 4 vCPUs (Intel Xeon).", "r²SCAN single point with band energies, 2 runs (16 atoms, 75 k-points): 10 s (bands at 10 k-points) and 17 s (bands at 50 k-points) on 4 vCPUs (Intel Xeon).", "Together these used 4.2 vCPU-minutes."]}}